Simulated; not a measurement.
{"formula": "RbCoF3", "space_group": "Cmcm", "property": "refractive index and optical absorption", "method": {"name": "r²SCAN+U by independent particles, moved to HSE06's gap, without excitons, local fields, phonons or spin–orbit coupling", "program": "dft", "known_error": "We have no test on magnets, and in our tests on 54 other crystals with direct gaps over 1.2 eV, it missed the refractive index measured below the gap by 3% on average."}, "notes": ["In a magnet one shift for all transitions is crude, and those within an ion's own shell, which colour many such crystals, are missing.", "The onsets share the error of HSE06's gap. In our tests on 44 magnetic insulators of 3d metals, HSE06 missed the measured gap, mostly an edge of absorption, by 0.7 eV on average, and was usually too wide.", "Coordinates of k are in the reciprocal axes of the conventional cell.", "The remaining notes are on the crystal's structure and ground state.", "The crystal's structure is within 0.1 Å of space group P6_3/mmc.", "In our tests on five chlorides and bromides, the gap in r²SCAN with a U was up to 1.5 eV too narrow. We have tested no fluoride, whose gap may be several eV too narrow.", "r²SCAN+U can choose the wrong magnetic order, or give one to a crystal that really has none.", "With a U, an order of the d orbitals can distort a crystal far more than it really does."], "caution": "Some of these results are doubtful; see the notes after them.", "structure": {"cell": {"a": 5.903, "b": 10.235, "c": 14.494}, "sites": [["Rb", "4c", 0, 0.0007, 0.25], ["Rb", "8f", 0, 0.3323, 0.0937], ["Co", "4a", 0, 0, 0], ["Co", "8f", 0, 0.3339, 0.6549], ["F", "4c", 0, 0.5164, 0.25], ["F", "8f", 0, 0.1654, 0.5801], ["F", "8g", 0.2273, 0.7403, 0.25], ["F", "16h", 0.2492, 0.0843, 0.0788]], "relaxed_in": "r²SCAN+U (U = 2.3 eV on Co)", "starting_structure": "a calculated one from the Materials Project"}, "values": {"refractive_index_at_long_wavelengths": 1.52, "electronic_permittivity": 2.31, "refractive_index_at_589_nm": 1.53, "birefringence_at_long_wavelengths": 0.005, "birefringence_at_589_nm": 0.005, "abbe_number": 76, "onset_of_direct_absorption_at_1_per_μm_eV": 6.03, "onset_above_band_gap_eV": 1.06, "onset_of_direct_absorption_at_10_per_μm_eV": 7.04, "direct_absorption_at_589_nm_per_μm": 0, "efficiency_of_an_ideal_solar_cell_0.5_μm_thick_by_direct_absorption_percent": 0.0}, "measured": ["Measured on RbCoF3 (Pm-3m): electronic permittivity 2.18 (infrared reflectivity fit).", "Measured on RbCoF3 (Pm-3m): refractive index 1.504 (powder, at 589 nm, grain immersion).", "Measured on RbCoF3 (Pm-3m): refractive index 1.511 (at 589 nm)."], "ground_state": {"method": "r²SCAN+U", "program": "dft", "energy_above_hull_meV_per_atom": 9, "magnetic_order": "ferrimagnetic"}, "notes_on_the_results": {"notes": ["Those differ slightly, which adds to the error of any difference between the runs, and can by itself fail a check.", "Every transition is moved up by 1.12 eV, which makes the least direct gap 4.99 eV, as in HSE06. The band gap in HSE06 is 4.96 eV, and without phonons nothing is absorbed between the two. The spectrum's run in the DFT code moved the transitions up by 0.71 eV, and our own script moved them from there to HSE06's direct gap, keeping their dipoles and finding the change in ε₁ by the Kramers–Kronig relation.", "The transition across r²SCAN+U's least direct gap, at the zone-boundary point k = (0.5, 0.5, 0), is forbidden or nearly so: its Kane energy 2|p|²/m is under 0.01 eV. No transition at that point up to 3.0 eV higher has a mean Kane energy of 1 eV.", "Direct absorption that is under 1 per μm, but can still matter in a thick piece, begins at the least direct gap of 4.99 eV.", "Some polarisation reaches 1 per μm at 4.99 eV, but from 5.32 to 6.00 eV none does, and only at 6.24 eV do they all. By axis, it is first reached at 6.12 eV along a, 6.18 eV along b and 4.99 eV along c. In between, the strongest absorption falls back to 0.00 per μm, at 5.46 eV.", "Up to 12 eV, the mean ε₂, smoothed by 0.1 eV, has peaks of 1.1 at 7.6 eV, 1.1 at 9.0 eV, 1.2 at 10.0 eV and 1.3 at 10.7 eV.", "A weaker band lies below the main absorption, and the onset at 1 per μm may be either's.", "The remaining notes are on the crystal's structure and ground state.", "The crystal's relaxation began in space group P6_3/mmc with 30 atoms in the primitive cell, and didn't keep that symmetry.", "The crystal lies 9 meV per atom above another structure of this formula, one built by analogy with a form of NaCoF₃, in space group Pm-3m."]}, "run_times": {"this_property": ["HSE06 single point with band energies (30 atoms, 16 k-points, bands at 3 k-points, spin-polarised): 75 s on 16 vCPUs (AMD EPYC).", "PBEsol+U single point (30 atoms, 9 k-points, spin-polarised): 60 s on 4 vCPUs (Intel Xeon).", "PBEsol+U single point (30 atoms, 9 k-points, spin-polarised): 13 s on 16 vCPUs (Intel Xeon).", "PBEsol+U search for the lowest filling of the orbitals (30 atoms, 9 k-points, spin-polarised, light settings): 11 min on 4 vCPUs (Intel Xeon).", "HSE06 single point with band energies (30 atoms, 16 k-points, bands at 3 k-points, spin-polarised): 7.0 min on 16 vCPUs (Intel Xeon).", "r²SCAN+U single point with independent-particle optics (30 atoms, 147 k-points, 267 bands, k·p interpolation between the k-points, spin-polarised): 2.4 min on 16 vCPUs (AMD EPYC).", "r²SCAN+U single point with independent-particle optics (30 atoms, 147 k-points, 1 k-point for the optics, 83 empty bands, spin-polarised): 1.9 min on 16 vCPUs (AMD EPYC).", "Together these used 4.2 vCPU-hours.", "Of these, the runs added for a hybrid functional (methods run: HSE06, PBEsol+U) used 3.1 vCPU-hours.", "Of these, the runs added for an absorption spectrum (methods run: r²SCAN+U) used 70 vCPU-minutes.", "A calculation may also rest on runs that weren't added for it."]}}